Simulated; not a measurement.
{"material": "amorphous SiO₂/largely crystalline HfO₂ with an oxide layer of Po", "family": "dipole layers between amorphous silica and largely crystalline hafnia", "design": {"dopant": "Po", "codopant": null, "share": 50}, "added_cations_1e14_per_cm2": {"Po": 7.26}, "method": "Learned potentials made this structure. NEP89 quenched the two films, and PET-MAD relaxed them, and then, with every mass set to 25 u, melted the middle of the stack at 5000 K, held it at 3200 K for 4.5 ps, cooled it to 1400 K in 9 ps and then to 100 K, and relaxed it. r²SCAN at 500 eV (PAW, Γ point, dipole correction) then relaxed it for up to 12 steps, towards 0.12 eV/Å. Atoms tagged 0 stayed where the potentials put them, and those tagged 2 moved as one body. The undoped stacks' and crystalline oxides' values were calculated beforehand in the DFT code, with the same PAW files. A threshold shift is the vacuum step of a blank, which is the same stack with a layer of HfO₂, less this stack's.", "check_against_measurements": "This method missed its check: for six elements, differences between mean shifts were 0.32 V off, where 0.25 was allowed and predicting no change gives 0.44. That supports a large change's direction, and not its size. The other quantities are unchecked. No measured shift was compared for Po.", "limits": "There is no silicon channel, gate metal or fixed charge, and the layer was put at the interface by hand. The potentials have no explicit long-range electrostatics. PET-MAD's energies favour large dipoles more than r²SCAN's do, so it probably exaggerates differences between layers. The slab's free faces can set its gap. The melt's height is fixed by an assumed volume for each oxide, which the added thickness mostly repeats.", "note": "This is one small glass. Its step scatters from glass to glass by 0.6 to 1.2 V, depending on the layer, so only the mean of many is a prediction. A state's shares are as the DFT code divides it among the atoms, and another division would give other shares.", "zero_of_the_shifts": "The blank only adds HfO₂ to HfO₂, which should shift nothing, yet its vacuum step lies 0.26 ± 0.05 V from that of the stack with no layer, for an unknown cause. So the zero of these shifts is unsure by about that much, and those from the blank were mostly more negative than the measured ones.", "threshold_shift_of_all_cells_V": {"mean": -0.785, "standard_error": 0.059, "cells": 126, "mean_from_the_stack_with_no_layer": -0.517}, "r2SCAN": {"vacuum_step_hafnia_less_silica_eV": -1.158, "slab_gap_eV": 2.939, "highest_filled_state_shares": {"O": 0.89, "Si": 0.02, "Hf": 0.02, "Po": 0.07}, "lowest_empty_state_shares": {"O": 0.48, "Si": 0.0, "Hf": 0.04, "Po": 0.47}, "threshold_shift_V": -0.697, "largest_force_left_eV_per_angstrom": 0.356, "dopants": {"Po": {"effective_coordination_number": 3.73, "oxygen_bond_angstrom": 2.117, "share_of_its_oxygens_on_Si": 0.26, "share_of_its_oxygens_on_Hf": 0.67}}, "Si_O_Si_bridges": 42, "oxygens_on_one_Si": 12, "O_O_bonds": 0}, "structure_from_the_learned_potentials": {"cell_angstrom": [10.5, 10.5, 30.0], "elements": "O O O O O O O O O O Si O O Si O Si O Si Si Si O O Si O Si Si O O O O O O O O O Si Si Si Si O O O O Si Si Si Si O O O O O O Si O Si Si Si O Si Si O O O Si O O O O O O O Hf O O Hf O O O Hf Hf O Hf O Hf Hf Hf Hf O Hf O O Hf O O O Hf Hf Hf O O O O O O O O O O O O Hf Hf O Hf Hf O O O Hf O O Hf O O O O O Hf O O O O O O Hf O O Hf O O O O Hf Po Po O O Po O O O O Po O O O O Po Po Po O O O O Po O O", "tags": "000000101001100110010111001110000001011111110011010100101011101010111111111211222211112211212122112222211112221211221211111121212122122122112222111111111111111111111111", "positions_angstrom": [[5.554, 1.892, 6.471], [6.562, 4.452, 5.963], [10.26, 9.547, 7.909], [0.335, 1.472, 9.028], [4.855, 10.169, 7.836], [3.696, 0.195, 5.495], [10.412, 9.959, 15.984], [0.95, 10.071, 5.582], [6.485, 8.297, 14.78], [6.982, 8.707, 7.937], [5.445, 3.518, 6.766], [0.79, 4.258, 16.947], [4.829, 1.203, 11.529], [2.313, 3.588, 6.399], [0.058, 5.784, 8.174], [3.521, 7.319, 9.894], [4.096, 7.403, 13.917], [0.138, 5.9, 6.56], [1.889, 1.726, 8.631], [5.483, 8.154, 13.532], [4.656, 7.613, 8.741], [2.185, 6.859, 9.128], [3.221, 7.242, 15.256], [1.56, 4.67, 10.223], [2.177, 0.62, 5.955], [10.296, 10.442, 9.237], [8.162, 3.896, 9.831], [0.951, 2.26, 15.058], [8.084, 2.161, 11.722], [8.821, 9.131, 5.878], [3.919, 3.954, 6.308], [5.776, 3.847, 8.356], [0.394, 7.495, 6.21], [2.238, 0.575, 7.564], [6.264, 9.827, 5.695], [5.682, 10.31, 11.621], [7.304, 8.705, 6.323], [3.243, 1.454, 11.358], [0.876, 6.0, 9.572], [7.782, 5.073, 16.544], [8.939, 0.13, 10.112], [6.319, 5.604, 10.334], [1.399, 4.731, 12.931], [1.36, 3.842, 11.593], [7.601, 5.665, 6.406], [6.919, 4.729, 9.16], [8.601, 0.59, 11.66], [3.146, 8.667, 10.71], [7.612, 5.646, 8.028], [6.155, 7.236, 12.354], [9.173, 5.46, 5.959], [9.696, 0.416, 12.809], [2.057, 3.175, 7.947], [10.387, 9.056, 6.366], [0.817, 9.665, 10.229], [5.102, 0.3, 6.352], [5.471, 5.925, 11.658], [5.566, 8.991, 8.702], [4.002, 6.25, 11.032], [1.858, 9.358, 11.398], [8.785, 3.539, 11.285], [7.103, 7.134, 5.869], [5.609, 4.774, 12.801], [1.957, 2.213, 5.533], [4.069, 4.971, 17.053], [1.336, 4.87, 6.049], [5.722, 9.539, 10.196], [9.005, 7.945, 13.703], [2.585, 2.814, 11.908], [10.444, 6.7, 10.722], [2.957, 1.487, 9.783], [7.212, 10.378, 12.07], [8.339, 8.904, 15.419], [10.132, 1.668, 18.841], [5.403, 4.12, 17.428], [1.269, 7.213, 22.972], [8.347, 1.841, 20.897], [10.377, 3.208, 11.375], [8.268, 5.847, 24.448], [10.019, 4.548, 24.077], [4.771, 1.964, 22.975], [4.771, 5.844, 24.444], [10.246, 5.629, 20.238], [7.426, 8.732, 17.325], [9.674, 5.523, 16.93], [7.934, 8.396, 19.369], [6.517, 9.797, 24.074], [6.522, 4.551, 24.075], [8.19, 9.948, 20.56], [6.67, 0.971, 20.216], [6.517, 8.324, 22.682], [3.335, 8.078, 19.051], [1.268, 1.962, 22.977], [4.698, 7.064, 20.951], [1.268, 8.653, 24.498], [8.267, 0.595, 24.452], [2.891, 3.032, 20.325], [7.404, 3.547, 17.949], [10.017, 9.798, 24.075], [3.02, 3.074, 22.691], [10.019, 3.074, 22.689], [8.266, 8.654, 24.494], [4.772, 3.404, 24.502], [2.562, 2.534, 18.432], [1.229, 7.029, 20.873], [6.061, 9.397, 19.514], [9.232, 4.544, 18.737], [4.765, 0.595, 24.447], [10.019, 8.324, 22.685], [3.019, 8.325, 22.685], [1.92, 6.327, 15.058], [8.268, 7.212, 22.97], [2.987, 6.194, 20.191], [0.014, 6.694, 18.558], [4.768, 7.213, 22.971], [3.02, 4.548, 24.077], [1.353, 1.844, 20.932], [1.27, 5.843, 24.446], [1.993, 0.774, 16.856], [6.121, 5.599, 20.432], [6.952, 4.002, 19.796], [4.326, 4.558, 20.508], [10.047, 0.484, 20.331], [4.099, 10.491, 18.293], [8.27, 3.405, 24.502], [2.757, 8.707, 15.823], [10.016, 5.795, 22.49], [9.08, 2.527, 16.602], [8.269, 1.962, 22.977], [8.328, 6.823, 20.676], [1.268, 3.402, 24.505], [3.011, 0.546, 22.491], [6.319, 6.901, 18.826], [3.019, 5.797, 22.491], [10.014, 0.546, 22.492], [0.546, 2.303, 17.288], [4.768, 8.652, 24.498], [6.516, 0.546, 22.491], [1.424, 4.33, 14.959], [1.516, 4.559, 20.303], [1.266, 0.594, 24.449], [6.52, 5.796, 22.488], [6.522, 3.075, 22.688], [3.017, 9.8, 24.076], [5.275, 8.445, 17.794], [3.311, 9.86, 20.19], [1.363, 9.909, 19.802], [4.696, 1.738, 20.757], [1.852, 0.107, 14.872], [7.104, 3.09, 14.536], [3.765, 0.919, 15.046], [1.278, 8.503, 12.659], [4.977, 9.511, 12.831], [8.902, 1.898, 14.58], [2.403, 0.245, 12.073], [8.519, 4.737, 12.384], [3.227, 5.484, 18.325], [6.761, 1.667, 18.382], [0.014, 6.863, 12.896], [7.31, 5.021, 14.104], [0.623, 8.616, 17.568], [4.3, 6.441, 16.263], [7.857, 0.318, 15.162], [9.977, 5.066, 14.88], [9.693, 7.561, 16.41], [3.974, 1.709, 16.993], [3.262, 3.974, 15.997], [9.676, 9.339, 18.808]]}, "structure_after_r2SCAN": {"cell_angstrom": [10.5, 10.5, 30.0], "elements": "O O O O O O O O O O Si O O Si O Si O Si Si Si O O Si O Si Si O O O O O O O O O Si Si Si Si O O O O Si Si Si Si O O O O O O Si O Si Si Si O Si Si O O O Si O O O O O O O Hf O O Hf O O O Hf Hf O Hf O Hf Hf Hf Hf O Hf O O Hf O O O Hf Hf Hf O O O O O O O O O O O O Hf Hf O Hf Hf O O O Hf O O Hf O O O O O Hf O O O O O O Hf O O Hf O O O O Hf Po Po O O Po O O O O Po O O O O Po Po Po O O O O Po O O", "tags": "000000101001100110010111001110000001011111110011010100101011101010111111111211222211112211212122112222211112221211221211111121212122122122112222111111111111111111111111", "positions_angstrom": [[5.554, 1.892, 6.471], [6.562, 4.452, 5.963], [10.26, 9.547, 7.909], [0.335, 1.472, 9.028], [4.855, 10.169, 7.836], [3.696, 0.195, 5.495], [10.09, 9.915, 15.768], [0.95, 10.071, 5.582], [6.199, 8.151, 14.698], [6.982, 8.707, 7.937], [5.445, 3.518, 6.766], [0.442, 4.368, 16.85], [4.815, 1.259, 11.533], [2.313, 3.588, 6.399], [0.058, 5.784, 8.174], [3.49, 7.31, 9.854], [3.78, 7.463, 13.745], [0.138, 5.9, 6.56], [1.889, 1.726, 8.631], [5.227, 8.13, 13.418], [4.656, 7.613, 8.741], [2.142, 6.911, 9.082], [2.891, 7.289, 15.077], [1.532, 4.696, 10.199], [2.177, 0.62, 5.955], [10.296, 10.442, 9.237], [8.133, 3.83, 9.778], [0.622, 2.324, 14.99], [8.073, 2.126, 11.723], [8.821, 9.131, 5.878], [3.919, 3.954, 6.308], [5.776, 3.847, 8.356], [0.394, 7.495, 6.21], [2.238, 0.575, 7.564], [6.264, 9.827, 5.695], [5.647, 10.347, 11.608], [7.304, 8.705, 6.323], [3.223, 1.49, 11.371], [0.859, 6.034, 9.554], [7.414, 5.043, 16.403], [8.932, 0.107, 10.108], [6.341, 5.616, 10.329], [1.169, 4.746, 12.857], [1.287, 3.84, 11.535], [7.601, 5.665, 6.406], [6.919, 4.729, 9.16], [8.585, 0.551, 11.65], [3.126, 8.611, 10.757], [7.612, 5.646, 8.028], [5.935, 7.26, 12.247], [9.173, 5.46, 5.959], [9.656, 0.373, 12.818], [2.057, 3.175, 7.947], [10.387, 9.056, 6.366], [0.83, 9.669, 10.216], [5.102, 0.3, 6.352], [5.378, 5.884, 11.58], [5.566, 8.991, 8.702], [3.926, 6.147, 10.907], [1.846, 9.358, 11.401], [8.756, 3.497, 11.228], [7.103, 7.134, 5.869], [5.528, 4.769, 12.738], [1.957, 2.213, 5.533], [3.719, 4.971, 16.858], [1.336, 4.87, 6.049], [5.69, 9.569, 10.192], [8.758, 7.922, 13.486], [2.516, 2.838, 11.919], [10.435, 6.737, 10.705], [2.943, 1.502, 9.797], [7.179, 10.37, 12.07], [8.069, 8.827, 15.204], [9.806, 1.716, 18.705], [5.039, 4.098, 17.234], [0.824, 7.112, 22.784], [7.895, 1.722, 20.68], [10.343, 3.147, 11.274], [7.824, 5.746, 24.26], [9.574, 4.447, 23.889], [4.327, 1.863, 22.787], [4.327, 5.743, 24.256], [9.783, 5.586, 20.12], [7.128, 8.567, 17.12], [9.264, 5.539, 16.844], [7.73, 8.271, 19.156], [6.072, 9.695, 23.886], [6.077, 4.45, 23.887], [7.866, 9.791, 20.399], [6.259, 0.794, 20.047], [6.073, 8.223, 22.494], [2.924, 8.017, 18.856], [0.823, 1.861, 22.788], [4.278, 7.014, 20.743], [0.823, 8.552, 24.309], [7.822, 0.494, 24.264], [2.473, 2.993, 20.205], [7.019, 3.48, 17.803], [9.572, 9.697, 23.887], [2.575, 2.972, 22.503], [9.574, 2.973, 22.501], [7.821, 8.552, 24.306], [4.328, 3.303, 24.313], [2.221, 2.559, 18.273], [0.789, 6.957, 20.646], [5.788, 9.296, 19.284], [8.892, 4.471, 18.589], [4.321, 0.494, 24.259], [9.574, 8.222, 22.497], [2.574, 8.224, 22.497], [1.564, 6.402, 14.863], [7.824, 7.111, 22.782], [2.575, 6.138, 19.99], [-0.92, 6.93, 18.533], [4.323, 7.111, 22.782], [2.575, 4.447, 23.889], [0.924, 1.782, 20.752], [0.825, 5.742, 24.257], [1.585, 0.735, 16.766], [5.719, 5.556, 20.259], [6.599, 3.991, 19.623], [3.917, 4.492, 20.321], [9.656, 0.473, 20.145], [3.701, 10.435, 18.184], [7.825, 3.304, 24.314], [2.421, 8.749, 15.649], [9.572, 5.694, 22.301], [8.749, 2.524, 16.503], [7.824, 1.86, 22.789], [7.838, 6.723, 20.568], [0.824, 3.301, 24.316], [2.567, 0.445, 22.302], [5.975, 6.798, 18.608], [2.574, 5.696, 22.303], [9.57, 0.445, 22.304], [0.261, 2.377, 17.211], [4.324, 8.551, 24.31], [6.071, 0.445, 22.303], [1.092, 4.357, 14.863], [1.086, 4.513, 20.074], [0.821, 0.492, 24.261], [6.076, 5.695, 22.299], [6.077, 2.974, 22.5], [2.573, 9.698, 23.887], [5.04, 8.331, 17.612], [2.906, 9.724, 20.024], [0.974, 9.836, 19.652], [4.255, 1.616, 20.559], [1.566, 0.139, 14.758], [6.955, 3.058, 14.359], [3.473, 0.904, 15.036], [1.177, 8.556, 12.655], [4.897, 9.575, 12.809], [8.637, 1.816, 14.547], [2.395, 0.255, 12.069], [8.476, 4.714, 12.287], [2.859, 5.459, 18.125], [6.274, 1.622, 18.223], [-0.119, 6.905, 12.831], [7.258, 4.985, 13.971], [0.208, 8.668, 17.366], [3.945, 6.47, 16.097], [7.531, 0.244, 15.038], [9.591, 5.064, 14.765], [9.469, 7.513, 16.127], [3.658, 1.629, 16.972], [2.9, 4.031, 15.791], [9.271, 9.551, 18.464]]}, "run_times": ["melt and quench of 2 cells with the learned potential PET-MAD, 64 runs (168 atoms): 2,073 to 5,626 s each on 4 vCPUs (AMD EPYC, Intel Xeon).", "r²SCAN relaxation, 128 runs (168 atoms): 518 to 2,267 s each on 16 vCPUs (AMD EPYC, Intel Xeon).", "HSE06 single point, 4 runs (168 atoms): 678 to 897 s each on 16 vCPUs (AMD EPYC)."]}